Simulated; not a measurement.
{"formula": "Mo2Se3S", "space_group": "P3m1", "property": "band gap under pressure", "method": {"name": "r²SCAN+rVV10, from cells of slightly less and more volume with the shape and atoms relaxed, at 0 K", "program": "dft", "known_error": "In our tests of r²SCAN on nine mostly stiff crystals without moments, the gap's dE/d ln V was on average 1.0 eV from the measured one and its dE/dP 7 meV per GPa, though a soft crystal's error per GPa can be many times that."}, "notes": ["Its molecules, chains or layers are only weakly bound to one another, so the modulus, and any slope per GPa, is rough."], "caution": "Some of these results are doubtful; see the notes after them.", "structure": {"cell": {"a": 3.271, "c": 12.923}, "sites": [["Mo", "1a", 0, 0, 0], ["Mo", "1b", "1/3", "2/3", 0.4902], ["Se", "1a", 0, 0, 0.361], ["Se", "1a", 0, 0, 0.6193], ["Se", "1b", "1/3", "2/3", 0.8699], ["S", "1b", "1/3", "2/3", 0.117]], "relaxed_in": "r²SCAN+rVV10", "starting_structure": "a calculated one from the Open Quantum Materials Database"}, "values": {"gap_slope_with_pressure_meV_per_GPa": -21.8, "gap_slope_with_log_volume_eV": 0.86, "least_direct_gap_slope_with_log_volume_eV": -1.31, "hydrostatic_bulk_modulus_GPa": 39.4}, "ground_state": {"method": "r²SCAN+rVV10", "program": "dft", "energy_above_hull_meV_per_atom": 7, "band_gap_eV": 0.85, "magnetic_order": "none"}, "notes_on_the_results": {"notes": ["With 2% less and more volume (steps of 0.02 in ln V), and the shape and atoms relaxed, the pressure changes by +0.89 and −0.69 GPa, which is a bulk modulus of 39.4 GPa. Each 1% of volume changes a by 0.13% and c by 0.75%.", "The r²SCAN+rVV10 gap changes by −21 meV when squeezed and by +13 meV when stretched, so dE/d ln V is 0.86 eV and dE/dP is −21.8 meV per GPa. The two sides differ, so that slope is rough.", "The least direct gap changes by +26 meV when squeezed and by −27 meV when stretched, so its dE/d ln V is −1.31 eV and its dE/dP is 33.3 meV per GPa.", "A slope of under 1 eV in the volume is within the method's error, so even its sign is unsure.", "The remaining notes are on the crystal's structure and ground state.", "At its size, the gap in r²SCAN+rVV10 is typically 20 to 40% too narrow, by our tests, and can be under half the real one."]}, "run_times": {"this_property": ["r²SCAN+rVV10 relaxation in a fixed cell, 7 runs (6 atoms, 432 k-points): from 7 s (1 step) to 16 s (4 steps) on 16 vCPUs (AMD EPYC), summing to 74 s.", "r²SCAN+rVV10 single point with band energies, 3 runs (6 atoms, 225 k-points, bands at 51 k-points): 8 to 13 s each on 4 vCPUs (AMD EPYC), summing to 33 s.", "Together these used 22 vCPU-minutes."]}}